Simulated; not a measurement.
{"material": "bilayer Bi₂Se₃ (group 62)", "family": "van der Waals bilayers", "design": {"layer": "Bi2Se3 (group 62)"}, "method": "The DFT code. r²SCAN+rVV10 with PAW at 500 eV (700 eV for the lattice) and 0.1 eV of Gaussian smearing, on two layers in about 14 Å or more of vacuum. The lattice and atoms are relaxed, and again with the layers pressed up to 1.2 Å closer, and the lower minimum is kept. Then one layer is moved in steps of 0.1 to 0.25 Å, and the planes of atoms are nudged. Band gaps are found on a k-mesh, where any spin–orbit shift is r²SCAN's, and any shift to HSE06 is interpolated from a mesh that may be coarser.", "check_against_measurements": {"summary": "Against the shear modes of few-layer graphene, hBN and 18 stacks of chalcogenides, measured by Raman scattering or pump and probe, the mean shear stiffness was 38% off in a change between two of them, and it met the check's bar only without Bi₂Te₃ (Zhao et al., 2014), which had been set aside beforehand. It was too low in every case, and by 26 to 62% in the tellurides, among them MnBi₂Te₄ (Bartram et al., 2022), the only magnet or ternary, and one crystal's softer direction was threefold off (Froehlicher et al., 2017). Against breathing modes the normal stiffness was too low in 17 of 20 crystals, and most of its error is from Bi₂Te₃ and MnBi₂Te₄, whose measurements others contradict. The gap was 0.15 Å wider on average than 26 bulk crystals' (Crystallography Open Database), or 0.08 Å without the four whose outermost atoms are pnictogens. The work of separation missed its bar, and at 0.19 J/m² off in a change did no better than predicting none.", "properties": {"shear stiffness": {"bar": "met", "least_change_taken_as_resolved": "40%"}, "normal stiffness": {"bar": "missed, with an error in a change of 76% on all 20 crystals, against a bar of 28%, and 104% for predicting no change", "least_change_taken_as_resolved": "80%"}, "gap between the layers": {"bar": "missed, with an error in a change of 0.33 Å, against a bar of 0.15, and 0.64 for predicting no change", "least_change_taken_as_resolved": "0.35 Å"}}, "failed": {"work of separation": "an error in a change of 0.19 J/m², against a bar of 0.10 and 0.19 for predicting no change"}}, "no_result": "The stack is not at a minimum: its energy falls as some of its planes move.", "run_times": ["r²SCAN+rVV10 relaxation of the lattice in the DFT code, 2 runs (20 atoms): 894 to 2,004 s each on 16 vCPUs (AMD EPYC, Intel Xeon).", "r²SCAN+rVV10 relaxation, 3 runs (10 to 20 atoms): 50 to 225 s each on 16 vCPUs (AMD EPYC, Intel Xeon).", "r²SCAN+rVV10 single points, 15 runs (20 atoms): 140 to 1,908 s each on 16 vCPUs (AMD EPYC, Intel Xeon)."]}